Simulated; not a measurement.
{"formula": "K2AgVSe4", "space_group": "Fddd", "property": "infrared spectrum", "method": {"name": "r²SCAN+rVV10, from the harmonic vibrations at Γ and the Born charges, with the response to a field in r²SCAN", "program": "dft", "known_error": "In our tests of r²SCAN on 200 measured infrared and Raman lines of 41 crystals, half of the frequencies were within 1.6% and nine in ten within 7%, soft ones worst, but no intensity was compared with a measurement."}, "notes": ["By symmetry, the optical modes are 4Ag + 6B1g + 7B2g + 7B3g, seen in Raman spectra alone; 5B1u + 6B2u + 6B3u, seen in infrared spectra alone; and 4Au, seen in neither.", "Only a few kinds of bond are examined in naming a mode's motion, so it may also stretch others.", "The lines are at their harmonic, transverse frequencies, and a negative one is imaginary. Stability away from Γ wasn't calculated. Intensities are areas, averaged over directions and for a mole of the formula as it's written. A relative one has the largest as 100, and is null where symmetry forbids the line. Brackets give the direction of the field that is absorbed. Only the main shares of the kinetic energy are given.", "The remaining notes are on the crystal's structure and ground state.", "r²SCAN+rVV10 puts Cu's and Ag's filled d levels too high, so such a compound's gap is typically 0.6 to 1.1 eV too narrow, and can close."], "caution": "Some of these results are doubtful; see the notes after them.", "values": {"infrared_active_lines": 17, "strongest_line_cm-1": 358, "its_intensity_km_per_mol": 316, "total_intensity_km_per_mol": 904, "highest_polar_longitudinal_frequency_cm-1": 374, "lines": [{"frequency_cm-1": -6, "symmetry": "B3g", "relative_intensity": null, "raman_active": true, "kinetic_energy": "Se 62%, K 37%", "motion": "turns VSe₄ groups"}, {"frequency_cm-1": 25, "symmetry": "B2g", "relative_intensity": null, "raman_active": true, "kinetic_energy": "Se 53%, Ag 33%", "motion": "shifts VSe₄ groups"}, {"frequency_cm-1": 32, "symmetry": "B3g", "relative_intensity": null, "raman_active": true, "kinetic_energy": "Se 57%, Ag 24%", "motion": "shifts VSe₄ groups"}, {"frequency_cm-1": 40, "symmetry": "B1g", "relative_intensity": null, "raman_active": true, "kinetic_energy": "Ag 66%, Se 32%"}, {"frequency_cm-1": 50, "symmetry": "B2u (∥ b)", "relative_intensity": 1, "raman_active": false, "kinetic_energy": "Se 43%, Ag 38%, K 19%"}, {"frequency_cm-1": 50, "symmetry": "B1u (∥ c)", "relative_intensity": 0, "raman_active": false, "kinetic_energy": "Ag 49%, Se 45%"}, {"frequency_cm-1": 51, "symmetry": "B3u (∥ a)", "relative_intensity": 0, "raman_active": false, "kinetic_energy": "Se 90%", "motion": "turns VSe₄ groups"}, {"frequency_cm-1": 51, "symmetry": "B2g", "relative_intensity": null, "raman_active": true, "kinetic_energy": "Se 52%, Ag 25%, K 20%"}, {"frequency_cm-1": 72, "symmetry": "B1g", "relative_intensity": null, "raman_active": true, "kinetic_energy": "Se 86%", "motion": "shifts VSe₄ groups"}, {"frequency_cm-1": 73, "symmetry": "B3u (∥ a)", "relative_intensity": 11, "raman_active": false, "kinetic_energy": "K 83%"}, {"frequency_cm-1": 81, "symmetry": "B2g", "relative_intensity": null, "raman_active": true, "kinetic_energy": "K 78%"}, {"frequency_cm-1": 84, "symmetry": "B2u (∥ b)", "relative_intensity": 15, "raman_active": false, "kinetic_energy": "K 70%, Se 17%"}, {"frequency_cm-1": 90, "symmetry": "B3g", "relative_intensity": null, "raman_active": true, "kinetic_energy": "K 59%, Se 40%"}, {"frequency_cm-1": 93, "symmetry": "Ag", "relative_intensity": null, "raman_active": true, "kinetic_energy": "Se 54%, K 46%"}, {"frequency_cm-1": 107, "symmetry": "B1u (∥ c)", "relative_intensity": 26, "raman_active": false, "kinetic_energy": "K 61%, Se 30%"}, {"frequency_cm-1": 108, "symmetry": "B1g", "relative_intensity": null, "raman_active": true, "kinetic_energy": "K 96%"}, {"frequency_cm-1": 110, "symmetry": "Au", "relative_intensity": null, "raman_active": false, "kinetic_energy": "Se 88%", "motion": "bends VSe₄ groups"}, {"frequency_cm-1": 112, "symmetry": "B3u (∥ a)", "relative_intensity": 0, "raman_active": false, "kinetic_energy": "K 61%, Ag 32%"}, {"frequency_cm-1": 114, "symmetry": "B2u (∥ b)", "relative_intensity": 21, "raman_active": false, "kinetic_energy": "K 71%, Se 21%"}, {"frequency_cm-1": 119, "symmetry": "B3g", "relative_intensity": null, "raman_active": true, "kinetic_energy": "K 48%, Ag 38%"}, {"frequency_cm-1": 119, "symmetry": "B3u (∥ a)", "relative_intensity": 21, "raman_active": false, "kinetic_energy": "Se 40%, K 29%, Ag 23%"}, {"frequency_cm-1": 121, "symmetry": "B2g", "relative_intensity": null, "raman_active": true, "kinetic_energy": "K 79%"}, {"frequency_cm-1": 124, "symmetry": "B2u (∥ b)", "relative_intensity": 0, "raman_active": false, "kinetic_energy": "Se 72%", "motion": "bends VSe₄ groups"}, {"frequency_cm-1": 124, "symmetry": "B1g", "relative_intensity": null, "raman_active": true, "kinetic_energy": "Se 78%", "motion": "bends VSe₄ groups"}, {"frequency_cm-1": 124, "symmetry": "B1u (∥ c)", "relative_intensity": 0, "raman_active": false, "kinetic_energy": "Se 69%, K 17%"}, {"frequency_cm-1": 126, "symmetry": "Au", "relative_intensity": null, "raman_active": false, "kinetic_energy": "K 87%"}, {"frequency_cm-1": 127, "symmetry": "B3g", "relative_intensity": null, "raman_active": true, "kinetic_energy": "K 45%, Se 34%"}, {"frequency_cm-1": 133, "symmetry": "B2g", "relative_intensity": null, "raman_active": true, "kinetic_energy": "Se 80%", "motion": "bends VSe₄ groups"}, {"frequency_cm-1": 133, "symmetry": "Ag", "relative_intensity": null, "raman_active": true, "kinetic_energy": "K 52%, Se 48%"}, {"frequency_cm-1": 145, "symmetry": "B1g", "relative_intensity": null, "raman_active": true, "kinetic_energy": "Se 74%, Ag 25%", "motion": "stretches Ag–Se"}, {"frequency_cm-1": 146, "symmetry": "B1u (∥ c)", "relative_intensity": 4, "raman_active": false, "kinetic_energy": "Se 73%, Ag 23%", "motion": "stretches Ag–Se"}, {"frequency_cm-1": 152, "symmetry": "B2u (∥ b)", "relative_intensity": 4, "raman_active": false, "kinetic_energy": "Se 66%, Ag 20%", "motion": "stretches Ag–Se"}, {"frequency_cm-1": 153, "symmetry": "B2g", "relative_intensity": null, "raman_active": true, "kinetic_energy": "Se 67%, Ag 18%, K 15%", "motion": "stretches Ag–Se"}, {"frequency_cm-1": 162, "symmetry": "Ag", "relative_intensity": null, "raman_active": true, "kinetic_energy": "Se 98%", "motion": "bends VSe₄ groups"}, {"frequency_cm-1": 162, "symmetry": "Au", "relative_intensity": null, "raman_active": false, "kinetic_energy": "Se 98%", "motion": "bends VSe₄ groups"}, {"frequency_cm-1": 188, "symmetry": "B3u (∥ a)", "relative_intensity": 0, "raman_active": false, "kinetic_energy": "Se 72%, Ag 23%", "motion": "bends VSe₄ groups"}, {"frequency_cm-1": 189, "symmetry": "B3g", "relative_intensity": null, "raman_active": true, "kinetic_energy": "Se 73%, Ag 21%", "motion": "bends VSe₄ groups"}, {"frequency_cm-1": 236, "symmetry": "Au", "relative_intensity": null, "raman_active": false, "kinetic_energy": "Se 100%", "motion": "stretches V–Se symmetrically"}, {"frequency_cm-1": 239, "symmetry": "Ag", "relative_intensity": null, "raman_active": true, "kinetic_energy": "Se 100%", "motion": "stretches V–Se symmetrically"}, {"frequency_cm-1": 357, "symmetry": "B3g", "relative_intensity": null, "raman_active": true, "kinetic_energy": "V 78%, Se 21%", "motion": "stretches V–Se antisymmetrically"}, {"frequency_cm-1": 358, "symmetry": "B3u (∥ a)", "relative_intensity": 100, "raman_active": false, "kinetic_energy": "V 79%, Se 20%", "motion": "stretches V–Se antisymmetrically"}, {"frequency_cm-1": 363, "symmetry": "B2u (∥ b)", "relative_intensity": 48, "raman_active": false, "kinetic_energy": "V 76%, Se 24%", "motion": "stretches V–Se antisymmetrically"}, {"frequency_cm-1": 366, "symmetry": "B1u (∥ c)", "relative_intensity": 32, "raman_active": false, "kinetic_energy": "V 74%, Se 26%", "motion": "stretches V–Se antisymmetrically"}, {"frequency_cm-1": 368, "symmetry": "B2g", "relative_intensity": null, "raman_active": true, "kinetic_energy": "V 74%, Se 25%", "motion": "stretches V–Se antisymmetrically"}, {"frequency_cm-1": 373, "symmetry": "B1g", "relative_intensity": null, "raman_active": true, "kinetic_energy": "V 72%, Se 27%", "motion": "stretches V–Se antisymmetrically"}]}, "structure": {"origin_choice": 2, "cell": {"a": 5.949, "b": 13.206, "c": 22.789}, "sites": [["K", "16g", 0.125, 0.125, 0.4416], ["Ag", "8a", 0.125, 0.125, 0.125], ["V", "8b", 0.125, 0.125, 0.625], ["Se", "32h", 0.0833, 0.2708, 0.935]], "relaxed_in": "r²SCAN+rVV10", "starting_structure": "a measured one from the Crystallography Open Database"}, "ground_state": {"method": "r²SCAN+rVV10", "program": "dft", "energy_above_hull_meV_per_atom": 0, "magnetic_order": "none"}, "notes_on_the_results": {"notes": ["The Born charges, as means over directions and each element's atoms, are 1.22 for K, 0.37 for Ag, 2.12 for V and −1.23 for Se. A line's dipole needn't follow from the mean Born charges, since their principal values run from 1.44 to 2.96 for V and from −2.65 to −0.40 for Se.", "The lowest vibration at Γ, at 6i cm⁻¹, is too near zero to tell whether the crystal would distort."]}, "run_times": {"this_property": ["r²SCAN+rVV10 finite-difference Γ-point phonons with their ground state (16 atoms, 81 k-points): 2.3 min on 16 vCPUs (AMD EPYC).", "r²SCAN DFPT permittivity and Born charges with their ground state (16 atoms, 81 k-points, further k-points of its own for the field's response): 2.2 min on 4 vCPUs (Intel Xeon 6975P-C).", "Together these used 45 vCPU-minutes."]}}